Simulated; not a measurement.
{"formula": "KAgSe2", "space_group": "C2/c", "property": "relaxed structure and formation energy", "method": {"name": "r²SCAN+rVV10", "program": "dft"}, "notes": ["A learned potential took the relaxation's first steps, and DFT finished it. No distortion of lower symmetry was looked for, except any that an order of spins or orbitals brings, so the crystal may be unstable against one.", "The hull is built from a list of measured and predicted phases of these elements, in the same method. Most of those were relaxed by a learned potential and then loosely by DFT, which in a few left the potential's cell as it was.", "In our tests the cohesive energies of 22 transition metals missed by 0.4 eV per atom on average, and a compound carries its elements' errors in proportion.", "The formation energy is relative to bcc K, fcc Ag and trigonal Se.", "r²SCAN+rVV10 puts Cu's and Ag's filled d levels too high, so such a compound's gap is typically 0.6 to 1.1 eV too narrow, and can close."], "values": {"formation_energy_eV_per_atom": -0.629, "energy_above_hull_meV_per_atom": 22, "cohesive_energy_eV_per_atom": 3.0, "band_gap_eV": 1.0, "gap_is_direct": false, "least_direct_gap_eV": 1.18, "density_g_per_cm3": 4.77, "volume_Å3_per_atom": 26.52, "magnetic_order": "none", "dimensions_of_bonding": 3, "is_polar": false, "nearest_neighbours_Å": {"Se–Se": 2.46, "Ag–Se": 2.55, "K–Se": 3.23}, "neighbours": {"K": "8 Se at 3.23 to 3.44 Å", "Ag": "4 Se (2 at 2.55 and 2 at 3.04 Å) and 2 Ag at 2.80 Å [AgSe₄, with angles of 84, 109, 120 and 139°]", "Se": "1 Se at 2.46 Å, 2 Ag at 2.55 and 3.04 Å and 4 K at 3.23 to 3.44 Å"}, "shortest_distances_of_other_pairs_Å": {"K–K": 3.83, "K–Ag": 3.85}, "lowest_mixture_of_other_formulas": [{"formula": "KAg3Se2", "space_group": "C2/m", "share_of_atoms": 0.5, "formation_energy_eV_per_atom": -0.496, "structure_is_from": "the Materials Project"}, {"formula": "K2Se5", "space_group": "C2/m", "share_of_atoms": 0.292, "formation_energy_eV_per_atom": -0.697, "structure_is_from": "Alexandria"}, {"formula": "K2Se3", "space_group": "Cmc2_1", "share_of_atoms": 0.208, "formation_energy_eV_per_atom": -0.957, "structure_is_from": "the Materials Project"}], "energy_above_that_mixture_meV_per_atom": 22}, "structure": {"cell": {"a": 8.758, "b": 9.583, "c": 5.332, "beta": 108.51}, "sites": [["K", "4e", 0, 0.1437, 0.25], ["Ag", "4e", 0, 0.5454, 0.25], ["Se", "8f", 0.244, 0.3609, 0.1127]], "relaxed_in": "r²SCAN+rVV10", "before_relaxation": {"source": "a calculated one from the Alexandria database", "space_group": "C2/c", "cell": {"a": 8.969, "b": 9.726, "c": 5.487, "beta": 108.71}, "sites": [["K", "4e", 0, 0.1472, 0.25], ["Ag", "4e", 0, 0.5467, 0.25], ["Se", "8f", 0.2422, 0.3621, 0.1049]]}}, "notes_on_the_results": {"notes": ["Through its 4 Se, Ag shares edges with 2 Ag. That count leaves out K.", "An estimate puts this formula's other structure higher. It rests on a stored DFT result in the DFT code's r²SCAN, shifted by a fit to the scale of the DFT code's r²SCAN+rVV10. Only the shift depends on a structure that a learned potential relaxed. The nearest is in space group P4/mbm, and is estimated to lie about 60 meV per atom higher.", "The relaxed crystal is itself among the listed phases, one from Alexandria.", "No moments survive from a start with parallel spins.", "The band gap is indirect, from the zone-boundary point k = (0.5, 0.5, −0.5) to the zone-boundary point k = (0, 1, 0). The least direct gap lies at the zone-boundary point k = (0, 1, 0). Here k is in the reciprocal axes of the conventional cell."], "on_the_method": {"known_error": "On compounds with a large volume per atom in our tests, it missed measured formation enthalpies by 0.06 eV per atom and volumes by 1.7% on average. Its competing phases and elements may have used any of our builds. Put on one zero, their energies agreed within 0.13 meV per atom in nine of ten, but about one magnetic run in fifty ended in another state."}}, "run_times": {"relaxation_and_ground_state": ["The learned potential PET-MAD, first guess at the structure, which DFT may not use (8 atoms): 14 s on 4 vCPUs (AMD EPYC).", "r²SCAN+rVV10 single point, 2 runs (8 atoms): 9 s (175 k-points) and 10 s (45 k-points, spin-polarised) on 4 vCPUs (AMD EPYC).", "r²SCAN+rVV10 relaxation (8 atoms, 45 k-points, 8 steps): 20 s on 4 vCPUs (Intel Xeon).", "r²SCAN+rVV10 single point with band energies (8 atoms, 45 k-points, bands at 107 k-points): 8 s on 16 vCPUs (Intel Xeon).", "r²SCAN+rVV10 single point with band energies (8 atoms, 45 k-points, bands at 14 k-points): 6 s on 4 vCPUs (Intel Xeon).", "Together these used 6.1 vCPU-minutes."]}}